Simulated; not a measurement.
{"formula": "LiAlSi2O6", "space_group": "C2/c", "property": "relaxed structure and ground state", "method": {"name": "optB86b-vdW", "program": "VASP 6.6.1", "in_general": "The crystal is relaxed with density functional theory in VASP, a plane-wave PAW code, using optB86b-vdW, a nonlocal van der Waals functional, with spin. DFT starts from a learned potential's guess (PET-MAD or PET-OMat) where that lies near the starting structure, and from the starting structure too where the guess goes far. A few collinear magnetic orders are tried wherever a moment survives, and the relaxation keeps the starting symmetry unless such an order lowers it. All this is at 0 K, for perfectly ordered crystals, without zero-point energy, spin–orbit coupling or a Hubbard U. VASP gives the energies, forces and stresses, and our own optimiser moves the atoms and the cell, with the stress corrected for the finite cutoff."}, "values": {"volume_Å3_per_atom": 9.88, "density_g_per_cm3": 3.13, "formation_energy_eV_per_atom": -2.93, "band_gap_eV": 5.56, "least_direct_gap_eV": 5.67, "magnetic_order": "none"}, "structure": {"cell": {"a": 9.552, "b": 8.412, "c": 5.248, "beta": 110.37}, "sites": [["Li", "4e", 0, 0.2254, 0.25], ["Al", "4e", 0, 0.5925, 0.25], ["Si", "8f", 0.2067, 0.094, 0.7421], ["O", "8f", 0.1086, 0.4163, 0.1421], ["O", "8f", 0.1359, 0.2688, 0.7009], ["O", "8f", 0.1432, 0.0174, 0.4346]], "relaxed_in": "optB86b-vdW", "starting_structure": "a measured one from the Crystallography Open Database", "before_relaxation": {"space_group": "C2/c", "cell": {"a": 9.462, "b": 8.392, "c": 5.221, "beta": 110.18}, "sites": [["Li", "4e", 0, 0.2253, 0.25], ["Al", "4e", 0, 0.5933, 0.25], ["Si", "8f", 0.2059, 0.0935, 0.7441], ["O", "8f", 0.1097, 0.4177, 0.1406], ["O", "8f", 0.1353, 0.2671, 0.6995], ["O", "8f", 0.1434, 0.0133, 0.4417]]}}, "measured": ["Measured at 293 K: a = 9.462 Å, b = 8.392 Å, c = 5.221 Å and β = 110.18° (Acta Crystallographica B, 1999; COD 2003129). The relaxed volume is 1.6% larger. In the measured cell, the relaxed fractional coordinates put every atom within 0.05 Å of its measured place."], "notes_on_the_results": {"notes": ["Relaxed LiAlSi₂O₆: space group C2/c, 20 atoms in the primitive cell, 9.88 Å³ per atom, 3.13 g/cm³", "Neighbours: Li has 6 O (2 at 2.09, 2 at 2.22 and 2 at 2.30 Å). Al has 6 O (2 at 1.83, 2 at 1.96 and 2 at 2.00 Å) [AlO₆ octahedron, angles 79 to 101°]. Si has 4 O at 1.60 to 1.66 Å [SiO₄ tetrahedron, angles 103 to 116°]. O1 has 1 Si at 1.66 Å, 2 Al at 1.96 and 2.00 Å and 1 Li at 2.09 Å. O2 has 1 Si at 1.60 Å, 1 Al at 1.83 Å (Si–O–Al 149°) and 1 Li at 2.30 Å. O3 has 2 Si at 1.64 and 1.65 Å (138° apart) and 1 Li at 2.22 Å. The shortest Li–Si distance is 2.87 Å, Li–Al 3.04 Å, Al–Al 3.05 Å, Si–Si 3.06 Å and Al–Si 3.12 Å.", "Formation energy: −2.930 eV per atom, from bcc Li (space group Im-3m), fcc Al (space group Fm-3m), Si (space group Fd-3m) and O₂ molecules.", "Magnetism: no moments survive from a start with parallel spins.", "Band gap (optB86b-vdW): 5.56 eV, indirect, from the zone-boundary point k = (1, 0, 0) to Γ. The least direct gap is 5.67 eV, at Γ. Here k is in the reciprocal axes of the conventional cell."]}, "run_times": {"this_calculation": ["VASP, optB86b-vdW single point, 2 runs (20 atoms): 46 s (30 k-points, spin-polarised, light settings) and 75 s (120 k-points) on 32 vCPUs (AMD EPYC).", "The learned potential PET-OMat, finite-difference Hessian to precondition DFT's relaxation (20 atoms): 9 s on 4 vCPUs (AMD EPYC).", "VASP, optB86b-vdW relaxation (20 atoms, 30 k-points, 3 steps): 63 s on 32 vCPUs (AMD EPYC).", "VASP, optB86b-vdW single point with band energies (20 atoms, 48 k-points, bands at 115 k-points): 1.9 min on 32 vCPUs (Intel Xeon).", "Together these used 2.7 vCPU-hours."]}}